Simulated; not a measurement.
{"formula": "Ge4Te3Se", "space_group": "R3m", "property": "point defect", "of": {"defect": "Ge vacancy", "site": ["Ge", "9b", 0.1575, 0.8425, 0.3335]}, "method": {"name": "r²SCAN+rVV10 supercell at one k-point, searched from several starting structures in PBEsol, corrected for its size, and set against HSE06's band edges", "program": "VASP 6.6.1, with our DFT code for the band edges and the permittivity, and pydefect 0.10.1 for the correction", "known_error": "This sort of defect wasn't checked systematically, but donors' levels deeper than 0.1 eV were 0.4 eV from measured ones on average, and anion vacancies' 0.6 eV; formation energies were 0.5 eV off for Schottky and Frenkel pairs, nearly all in halides, and a like calculation of neutral oxygen vacancies was 0.8 eV off."}, "notes": ["Charges from +2 to −2 were calculated, in a supercell of 48 atoms whose images lie 10.2 Å apart. There, at one mean-value k-point, away from Γ, VASP relaxed 19 defect structures with PBEsol, and then, with r²SCAN+rVV10, the best at each charge that the defect held. A relaxation stops, often at its first step in the second functional, once it is predicted to gain under 4 meV more in the first or 8 meV in the second, and that gain is counted. One that runs out of steps may have up to 50 meV left. The size correction (after Kumagai and Oba) uses a static permittivity of 38 to 106 by axis, from our DFT code's perturbation theory with r²SCAN. That functional gives this crystal a direct gap of only 0.35 eV, so the permittivity is a rough one, from a coarse k-mesh that avoids the points of high symmetry. Of two sites it is on the one that is lowest at a charge of −2, by 0.25 eV in PBEsol. Its other charges were started only there, and on another site its levels may differ."], "caution": "Some of these results are doubtful; see the notes after them.", "values": {"host_band_gap_eV": 0.48, "stable_charges": [0, -1, -2], "transition_levels": [{"charges": "0/-1", "above_valence_band_eV": 0.0, "below_conduction_band_eV": 0.48, "kind": "shallow acceptor"}, {"charges": "-1/-2", "above_valence_band_eV": 0.0, "below_conduction_band_eV": 0.48, "kind": "shallow acceptor"}], "formation_energy_with_fermi_level_at_valence_band_top_eV": {"0": -0.52, "-1": -0.52, "-2": -0.52}, "formation_energy_with_fermi_level_in_mid_gap_eV": -1.0, "growth_for_these_energies": {"favours_the_defect": "most", "chemical_potentials_from_elements_at_0_K_eV": {"Ge": -0.07}, "in_equilibrium_with": ["the phases into which the crystal would decompose, in its place", "solid GeSe from Alexandria", "solid GeSe₂ from the Materials Project"]}, "opposite_growth": {"chemical_potentials_from_elements_at_0_K_eV": {"Ge": 0.0}, "in_equilibrium_with": ["the phases into which the crystal would decompose, in its place", "elemental Ge"], "adds_to_formation_energy_eV": 0.07}}, "structure": {"cell": {"a": 8.236, "c": 10.785}, "sites": [["Ge", "3a", 0, 0, 0], ["Ge", "9b", 0.1575, 0.8425, 0.3335], ["Te", "9b", 0.1664, 0.8336, 0.802], ["Se", "3a", 0, 0, 0.4559]], "relaxed_in": "r²SCAN+rVV10", "starting_structure": "an ordered model of a disordered alloy, made by putting other elements into a structure from the Materials Project or the Crystallography Open Database and relaxing it with the learned potential PET-OMat"}, "ground_state": {"method": "r²SCAN+rVV10", "program": "our DFT code", "energy_above_hull_meV_per_atom": 47, "magnetic_order": "none"}, "notes_on_the_results": {"notes": ["Its formation energy is below zero at every Fermi level, so either the crystal takes up this defect in bulk, or a competing phase that would limit it isn't listed.", "Aligned by the mean electrostatic potential, HSE06's valence-band top lies 0.07 eV below r²SCAN+rVV10's, and its conduction-band bottom 0.09 eV above r²SCAN+rVV10's, whose gap is 0.33 eV with the supercell's settings. These values leave out spin–orbit coupling, which narrows the ground state's gap by 0.06 eV. Unless it is said below, a deep level stays put while those edges move, so its depth changes by that edge's shift.", "The level (0/−1) is shallow: no deeper state of its hole was found by a search that began in PBEsol, and a hydrogen-like model with a calculated band mass of 0.18 free-electron masses binds it by under 0.01 eV. The level (−1/−2) is shallow: no deeper state of its hole was found by a search that began in PBEsol, and a hydrogen-like model with a calculated band mass of 0.18 free-electron masses binds it by under 0.01 eV.", "At a charge of −2, its nearest Se (at first 2.61 Å away) moves about 0.25 Å outwards, and its 4 nearest Te (at first 2.84 to 3.15 Å away) move about 0.05 Å inwards.", "These energies put the crystal 47 meV per atom above its competing phases of other formulas, so it is taken as level with them, which narrows the chemical potentials' range or fixes them.", "At a charge of +2 at least one starting structure didn't settle, or rearranged the whole cell, and is left out. At a charge of 0 or above, the vacancy's holes can bond the anions around it in many ways. So further starting structures brought those anions together, or moved one towards the empty site. The most promising new structures, if any, were also relaxed in r²SCAN+rVV10, and count where it finds them clearly lower. A still lower one isn't ruled out.", "With the Fermi level at the valence-band top, the formation energy is 1.31 eV at a charge of +2. By these runs that charge is never stable, and in a larger cell the defect may not keep it.", "The remaining notes are on the crystal's structure and ground state.", "In r²SCAN+rVV10, a gap as narrow as this crystal's is often half the real one, or less."]}, "run_times": {"this_property": ["Our DFT code, r²SCAN single point, 2 runs (8 atoms): 6 s (54 k-points) and 7 s (196 k-points) on 4 vCPUs (AMD EPYC).", "Our DFT code, r²SCAN single point with band energies, 4 runs (8 atoms, 108 k-points): from 9 s (bands at 28 k-points) to 20 s (bands at 101 k-points) on 4 vCPUs (AMD EPYC), summing to 49 s.", "Our DFT code, HSE06 single point with band energies (8 atoms, 80 k-points, bands at 3 k-points): 69 s on 16 vCPUs (AMD EPYC).", "Our DFT code, r²SCAN DFPT permittivity and Born charges with their ground state (8 atoms, 50 k-points): 2.4 min on 4 vCPUs (AMD EPYC).", "Our DFT code, r²SCAN DFPT Γ-point phonons with their ground state (8 atoms, 50 k-points): 22 s on 16 vCPUs (AMD EPYC).", "pydefect, finite-size charge corrections, 10 runs: 2 s each on 4 vCPUs, summing to 20 s.", "Its runs, timed or not, include those on the perfect crystal, and any on an element, but not those behind its hull of competing phases."]}}